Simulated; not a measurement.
{"property": "adsorption energy", "adsorbate": "acetone", "adsorbate_name": "acetone", "adsorbate_formula": "C3H6O", "surface": "W(110), with half a layer of O in threefold hollows (2×1)", "series": ["Adsorption of aldehydes and ketones on W(110), with half a layer of O in threefold hollows (2×1), changing the groups on the carbonyl", "Adsorption of acetone on metals with adsorbed O, changing the metal, with its usual cover of O"], "definition": "The energy of the slab with one adsorbate, less those of the relaxed clean slab and the free adsorbate, so that a negative one means binding. It has no zero-point, thermal or spin–orbit term.", "method": "Plane-wave PAW DFT, with a dipole correction and Gaussian smearing of 0.2 eV, extrapolated to none. r²SCAN+rVV10 relaxed the slabs at a cutoff of 570 eV with a Γ-centred 3×3 mesh. rev-vdW-DF2 and vdW-DF2 each relaxed the lowest structure and its references again, with no search of its own (so a looser form may be lower in it) and with the slab scaled to its own lattice, at 510 eV (570 for vdW-DF2). The free adsorbate is in a box, at Γ with 0.01 eV of smearing, relaxed from a conformer that the learned potential OrbMol chose. The DFT code's cutoffs are the middle of a smooth edge, and its single points have its search for lower electronic states. The slab's runs have no spin.", "slab": "The slab was cut from the bulk crystal, with 4 atomic layers. The lowest 2 are held at the bulk's places. Its cell has 64 W and 8 O, and one adsorbate on one side, which is 0.88 per nm².", "search": "The learned potential PET-MAD with D3 and another learned potential proposed poses from 240 starts and 48 further moves. DFT took a few steps in 10 trials, and went on to relax 4. The search was for the whole molecule, and didn't look for its reactions, whose products may lie much lower. Starts were put in contact, so a barrier may lie between the gas and a structure here.", "known_errors": "This sort of face wasn't checked against measurements. On others r²SCAN+rVV10 mostly bound small adsorbates too strongly, with mean errors of 23% for atoms, radicals and CO on bare metals, 31% for other molecules there and 41% on bare conducting compounds. Against the RPA on its own structures, on Cu, Ru, Mo and TiN, r²SCAN+rVV10 bound molecules more strongly by 0.42 eV on average (44%, in 38 cases), and atoms and radicals by 0.45 eV (12%, in 17). rev-vdW-DF2 did so by 21% and 13%. In 70 random cases, two searches that were at least as thorough as this one differed by over 0.05 eV in five (by up to 1.2 eV, or about 50%), and in a sixth only one of them found a minimum with the molecule whole. So a lower structure is missed in a few per cent or more. In 25 cases, 1.3 to 2 times the area moved the energy by 0.02 eV on average (1%), and 0.19 at most. On ten metallic faces two more held layers moved CO's and O's energies by 0.06 eV on average (2%), and by 0.13 at most.", "adsorption_energy_eV": {"r²SCAN+rVV10": -1.25, "rev-vdW-DF2": -1.1, "vdW-DF2": -0.79}, "agreement": "The 3 functionals agree on the sign. They span 0.46 eV, or 37% of r²SCAN+rVV10's value.", "log10_of_the_desorption_rate_per_s": {"about": "Only an estimate, which takes the binding energy for the barrier. Its prefactor of 1e16 per second is assumed, and could be off by two or three powers of ten. Each 0.1 eV of error in the energy is about another, and r²SCAN+rVV10 mostly binds too strongly, so the true rate is probably higher, and may lie outside the range. A reaction may come first.", "150 °C": {"r²SCAN+rVV10": 1, "range_over_the_functionals": [1, 7]}, "300 °C": {"r²SCAN+rVV10": 5, "range_over_the_functionals": [5, 9]}}, "in_r²SCAN+rVV10": {"geometry": {"about": "A bond here is a distance within 0.4 Å of the sum of two covalent radii, or 0.3 Å with H.", "binding": "Its O is bonded to 2 W of the surface.", "bonds_to_the_surface": {"adsorbate O (which had bonds to 1 C) to surface W (which had 1 O among its neighbours)": {"ang": [2.19], "bond_index_ICOBI": [0.29]}, "adsorbate O (which had bonds to 1 C) to surface W (which had 2 O among its neighbours)": {"ang": [2.27], "bond_index_ICOBI": [0.22]}}, "height_of_its_lowest_O_over_the_outermost_O_ang": 0.66, "its_most_changed_bonds_free_and_adsorbed_ang": {"C–O": [[1.21, 1.26]], "C–C": [[1.509, 1.476], [1.509, 1.478]]}, "largest_move_in_the_slab_but_for_H_ang": {"O": 0.07}, "shortest_distance_to_its_periodic_images_ang": 6.9}, "parts_of_the_energy_eV": {"straining_the_slab": 0.11, "straining_the_adsorbate": 0.16, "joining_the_two_in_those_shapes": -1.52}, "rVV10's_term_within_the_whole_eV": -0.4, "bader_charges_e": {"net_on_the_adsorbate's_atoms": -0.03, "at_its_closest_bonds_before_and_after": {"surface W (which had 1 O among its neighbours)": [0.38, 0.59], "adsorbate O (which had bonds to 1 C)": [-1.19, -1.26], "surface W (which had 2 O among its neighbours)": [0.64, 0.79]}}, "dipole_of_the_free_adsorbate_debye": 3.07, "work_function_clean_and_covered_eV": [5.13, 3.71], "d_band_centre_of_the_clean_site_from_the_fermi_level_eV": {"W": -0.18}, "other_relaxed_structures": [{"binding": "Its O is bonded to 3 W of the surface; 1 of its C is bonded to 1 W of the surface.", "closest_bonds": ["adsorbate O (which had bonds to 1 C) to surface W (which had 1 O among its neighbours), 2.11 Å", "adsorbate C (which had bonds to 2 C and 1 O) to surface W (which had 1 O among its neighbours), 2.23 Å"], "energy_from_the_same_zero_eV": -1.11}], "structure": {"about": "In Å, from the slab's nearest atom, with z along the outward normal.", "cell_ang": [[10.951, 0.0, 0.0], [-3.65, 10.325, 0.0], [0.0, 0.0, 29.0]], "adsorbate": ["C -2.45 -0.16 3.82", "C -1.19 -0.14 3.04", "C 0.12 -0.40 3.68", "O -1.23 0.09 1.81", "H -2.60 -1.18 4.19", "H -2.35 0.48 4.70", "H -3.30 0.13 3.22", "H 0.02 -0.65 4.73", "H 0.77 0.47 3.54", "H 0.62 -1.21 3.13"], "nearest_atoms_of_the_slab": ["W 0.00 0.00 0.00", "W -2.64 -0.05 0.03", "O -4.06 0.87 1.16", "O 1.48 0.87 1.18", "O 2.35 -1.73 1.15", "O -3.14 -1.77 1.15", "W -0.92 2.66 -0.09", "W -1.74 -2.67 -0.02", "W 0.90 -2.54 -0.06", "W -3.55 2.52 -0.01", "O 0.52 3.44 1.14"]}}, "as_the_other_functionals_relaxed_it": {"rev-vdW-DF2": {"lattice_longer_by_percent": 0.3, "bond_from_its_O_to_W_ang": 2.18}, "vdW-DF2": {"lattice_longer_by_percent": 2.7, "bond_from_its_O_to_W_ang": 2.28}}, "orbital_levels_from_the_vacuum_eV": {"about": "An empty level within 1.2 eV of the vacuum is left out.", "r²SCAN+rVV10": {"free_adsorbate": {"highest_filled": -5.9, "lowest_empty": -1.28}}}, "runs_below": "They are those on the slab with its adsorbate, and any that ran out of memory. The references' had like inputs, and are left out with their warnings. The first steps were stopped after six on purpose, which the DFT code can call a failure.", "run_times": ["relaxations with a learned potential, and not DFT (82 atoms): 22 s on one shared H100.", "search for poses with the learned potential PET-MAD-S 1.6.0 and D3 (82 atoms): 745 s on 16 vCPUs (AMD EPYC).", "r²SCAN+rVV10 first steps from several poses in the DFT code, 3 runs (82 atoms): 1,353 to 1,997 s each on 8 vCPUs (AMD EPYC, Intel Xeon).", "r²SCAN+rVV10 relaxation, 4 runs (82 atoms): 1,477 to 3,136 s each on 8 vCPUs (AMD EPYC, Intel Xeon).", "r²SCAN+rVV10 single point, 3 runs (82 atoms): 293 to 589 s each on 16 vCPUs (AMD EPYC, Intel Xeon).", "run in the DFT code that needed more memory, 2 runs: 581 to 722 s each on 8 vCPUs (Intel Xeon).", "rev-vdW-DF2 relaxation (82 atoms): 984 s on 8 vCPUs (AMD EPYC).", "rev-vdW-DF2 single point (82 atoms): 54 s on 16 vCPUs (AMD EPYC).", "vdW-DF2 relaxation (82 atoms): 884 s on 16 vCPUs (AMD EPYC).", "vdW-DF2 single point (82 atoms): 133 s on 16 vCPUs (AMD EPYC)."]}